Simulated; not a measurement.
{"formula": "CaSO4", "space_group": "P2_1/c", "property": "electronic permittivity and Born charges", "method": {"name": "HSE06 perturbation theory, with the ions held, on the structure from r²SCAN", "program": "dft", "known_error": "In our tests of HSE06 on 19 crystals without moments, the electronic permittivity was typically 2% from the measured one, and at worst 35% too low."}, "notes": ["The indices and the reflectance, at normal incidence, hold well below the gap and above the vibrations, and the polarisability is by Clausius and Mossotti's relation. A single permittivity is a mean over directions, and the single index and the reflectance follow from the mean electronic permittivity. The principal indices are listed lowest first, and the birefringence is their spread.", "Tensors have x along a and y in the plane of a and b, and a Born tensor is that of the atom at its site's listed position, with a row for each direction of the field. An element's sites are numbered in the structure's order.", "The structure's stability wasn't tested in HSE06.", "The remaining notes are on the crystal's structure and ground state.", "A real form can lie above another if it is made at high pressure or temperature. DFT can also misrank two forms, as r²SCAN puts rutile above anatase, and hcp Co above bcc.", "The gap in r²SCAN is typically 20 to 30% too narrow, by our tests."], "structure": {"cell": {"a": 6.357, "b": 6.893, "c": 8.092, "beta": 126.53}, "sites": [["Ca", "4e", 0.1847, 0.1555, 0.2809], ["S", "4e", 0.3104, 0.662, 0.1965], ["O", "4e", 0.1306, 0.6678, 0.6205], ["O", "4e", 0.1944, 0.5096, 0.2481], ["O", "4e", 0.3329, 0.6011, 0.0324], ["O", "4e", 0.4214, 0.2096, 0.1253]], "relaxed_in": "r²SCAN", "starting_structure": "a calculated one from the Materials Project"}, "values": {"electronic_permittivity": 2.64, "refractive_index": 1.62, "principal_refractive_indices": [1.611, 1.612, 1.649], "birefringence": 0.038, "reflectance_below_the_gap": 0.057, "electronic_polarisability_Å3_per_formula_unit": 6.01, "electronic_permittivity_tensor": [[2.72, 0, 0], [0, 2.6, 0], [0, 0, 2.6]], "born_charges_e": [{"site": "Ca", "mean": 2.59, "tensor": [[2.69, 0.2, 0], [0, 2.54, -0.08], [-0.02, -0.14, 2.53]]}, {"site": "S", "mean": 3.56, "tensor": [[3.82, -0.09, -0.03], [-0.01, 3.47, 0.08], [0.01, 0.03, 3.39]]}, {"site": "O1", "mean": -1.57, "tensor": [[-1.47, -0.52, -0.2], [-0.53, -1.91, -0.25], [-0.18, -0.2, -1.34]]}, {"site": "O2", "mean": -1.53, "tensor": [[-1.76, -0.49, 0.16], [-0.56, -1.85, 0.18], [0.14, 0.22, -0.99]]}, {"site": "O3", "mean": -1.53, "tensor": [[-1.7, 0.28, 0.48], [0.25, -1.19, -0.4], [0.51, -0.31, -1.71]]}, {"site": "O4", "mean": -1.5, "tensor": [[-1.58, 0.12, -0.42], [0.16, -1.05, 0.35], [-0.47, 0.33, -1.88]]}]}, "measured": ["Measured on CaSO4 (anhydrite, Cmcm): electronic permittivity 2.5 (polycrystal, optical frequencies).", "Measured on CaSO4 (anhydrite, Cmcm): electronic permittivity 2.5 (polycrystal, at optical frequencies).", "Measured on CaSO4 (anhydrite, Cmcm): refractive index 1.569 (at 589 nm).", "Measured on CaSO4 (anhydrite, Cmcm): refractive index 1.575.", "Measured on CaSO4 (anhydrite, Cmcm): size of the birefringence 0.044 (at 589 nm, gamma minus alpha).", "Measured on CaSO4 (anhydrite, Cmcm): size of the birefringence 0.044 (at 589 nm)."], "ground_state": {"method": "r²SCAN", "program": "dft", "energy_above_hull_meV_per_atom": 14, "magnetic_order": "none"}, "notes_on_the_results": {"notes": ["The remaining notes are on the crystal's structure and ground state.", "The crystal lies 14 meV per atom above another structure of this formula, a measured one (COD 9017811) in space group Cmcm."]}, "run_times": {"this_property": ["HSE06 single point (24 atoms, 12 k-points): 12 s on 16 vCPUs (AMD EPYC).", "HSE06 DFPT permittivity and Born charges with their ground state (24 atoms, 12 k-points, further k-points of its own for the field's response): 62 s on 16 vCPUs (AMD EPYC).", "Together these used 20 vCPU-minutes."]}}